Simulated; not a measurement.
{"formula": "LaAuSn2", "space_group": "Immm", "property": "Mössbauer parameters", "of": {"nucleus": "119Sn"}, "method": {"name": "r²SCAN", "program": "dft", "known_error": "In our tests its isomer shifts missed 27 measured ones by 0.12 mm/s on average, and its splittings were typically a quarter off, and too large for tin(II)."}, "notes": ["The parameters are for atoms at rest. Velocities are for the γ ray of 23.87 keV. The splitting has the sign of eQVzz, for the excited level's tabulated quadrupole moment Q of −132 mb (Stone, IAEA, INDC(NDS)-0833, 2021). A site's number counts its element's sites in the structure's order.", "The isomer shift is against CaSnO₃ or SnO₂, from the density at the nucleus by a straight line that is fitted to the measured shifts of 27 sites. How well it ranks similar crystals hasn't been tested.", "Spin–orbit coupling is left out, which can move the gradients at and beside Au and Sn. In our tests it moved some heavy elements' by next to nothing, and Bi's in Bi₂Se₃ by over half.", "Where the asymmetry is near 1, the signs and Vzz's axis say little.", "The remaining notes are on the crystal's structure and ground state.", "r²SCAN puts grey tin, the reference for Sn, about 0.1 eV per atom too far below white tin, the metal (against the real difference in Mehl et al., arXiv:2010.07168). So a metal's formation energy can be about 0.1 eV too high for each Sn atom, as our fit to measured intermetallics also finds, with a wide scatter. That changes its energy above the hull only where elemental Sn is a competing phase."], "values": {"sites": {"Sn1": {"isomer_shift_mm_per_s": 2.17, "quadrupole_splitting_mm_per_s": -0.89, "Vzz_1e21_V_per_m2": 9.5, "asymmetry": 0.92, "Vzz_axis": "along c (towards a neighbouring Sn)"}, "Sn2": {"isomer_shift_mm_per_s": 1.73, "quadrupole_splitting_mm_per_s": 0.73, "Vzz_1e21_V_per_m2": -8.07, "asymmetry": 0.79, "Vzz_axis": "along a"}, "Sn3": {"isomer_shift_mm_per_s": 2.13, "quadrupole_splitting_mm_per_s": -1.19, "Vzz_1e21_V_per_m2": 14.3, "asymmetry": 0.21, "Vzz_axis": "at 85° to its shortest bond (to Au)"}}, "mean_isomer_shift_mm_per_s": 2.04}, "structure": {"cell": {"a": 4.734, "b": 9.55, "c": 18.657}, "sites": [["La", "4g", 0, 0.246, 0], ["La", "4i", 0, 0, 0.2002], ["Au", "8l", 0, 0.254, 0.3537], ["Sn", "4i", 0, 0, 0.4246], ["Sn", "4j", 0.5, 0, 0.0744], ["Sn", "8l", 0, 0.3461, 0.1963]], "relaxed_in": "r²SCAN", "starting_structure": "a calculated one from the Alexandria database"}, "ground_state": {"method": "r²SCAN", "program": "dft", "energy_above_hull_meV_per_atom": 45, "magnetic_order": "none"}, "notes_on_the_results": {"notes": ["By Löwdin's projections, Sn1's valence shell holds 1.53 s and 2.83 p electrons, of which the p orbital along the axis of Vzz holds 0.81 electrons, and the two across it 1.01 each on average; Sn2's valence shell holds 1.38 s and 3.09 p electrons, of which the p orbital along the axis of Vzz holds 1.10 electrons, and the two across it 0.99 each on average; Sn3's valence shell holds 1.48 s and 2.80 p electrons, of which the p orbital along the axis of Vzz holds 0.84 electrons, and the two across it 0.98 each on average. These counts move charge from anions to cations, so they compare only between sites with like neighbours, and to about 0.03 electron. In our tests such counts followed large changes of a gradient, but not always those of about 10%. In a few test crystals an s electron was worth about +3.6 mm/s of shift, and a p electron −0.4.", "The remaining notes are on the crystal's structure and ground state.", "Another structure of this formula, one from Alexandria in space group P2_1/m, lies 33 meV per atom below the crystal."]}, "run_times": {"this_property": ["r²SCAN single point with electric field gradients, 2 runs (16 atoms): 20 s (288 k-points) and 35 s (540 k-points) on 16 vCPUs (Intel Xeon).", "r²SCAN single point (16 atoms, 288 k-points): 37 s on 16 vCPUs (Intel Xeon).", "Together these used 25 vCPU-minutes."]}}